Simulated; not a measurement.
{"formula": "Cu2NiTeO6", "space_group": "I2_12_12_1", "property": "Bader charges", "method": {"name": "r²SCAN+U (U = 3 eV on Cu and 2.4 eV on Ni), with Bader's analysis of the density", "program": "our DFT code", "known_error": "In our tests on over 100 crystals, our DFT code's and VASP's mean charges of an element differed by 0.01 e in the median, and by about 0.3 e at most, in perchlorates, where our DFT code's match a calculation with all the electrons."}, "notes": ["A Bader charge is not an oxidation state: in a salt it's usually smaller, and in an alloy it also counts how the atoms share the space.", "Our own script averages the atoms' charges, and gives any maximum of the density on a bond between two like atoms of a non-metal or metalloid to those atoms.", "The values leave out spin–orbit coupling.", "The remaining notes are on the crystal's structure and ground state.", "In our tests on ten oxides and oxychlorides of divalent Cu, the gap in r²SCAN with a U missed measured ones by 0.4 eV on average, and was from 1.0 too narrow to 0.4 too wide.", "r²SCAN+U can choose the wrong magnetic order, or give one to a crystal that really has none.", "Where Cu is beyond divalent, the gap and the moments can be false: r²SCAN with a U gave both to LaCuO₃, whose films are paramagnetic metals (Wang et al., arXiv:2504.07369, 2025)."], "structure": {"cell": {"a": 9.522, "b": 9.534, "c": 9.596}, "sites": [["Cu", "4a", 0.0301, 0, 0.25], ["Cu", "4b", 0.25, 0.4704, 0], ["Cu", "4c", 0, 0.25, 0.0284], ["Cu", "4c", 0, 0.25, 0.5303], ["Ni", "4a", 0.5392, 0, 0.25], ["Ni", "4b", 0.25, 0.9589, 0], ["Te", "8d", 0.2481, 0.2491, 0.2507], ["O", "8d", 0.1043, 0.3684, 0.1693], ["O", "8d", 0.1083, 0.128, 0.6663], ["O", "8d", 0.1253, 0.3315, 0.8893], ["O", "8d", 0.1275, 0.1758, 0.3937], ["O", "8d", 0.1747, 0.104, 0.1325], ["O", "8d", 0.1779, 0.395, 0.6312]], "relaxed_in": "r²SCAN+U (U = 3 eV on Cu and 2.4 eV on Ni)", "starting_structure": "a calculated one from the Materials Project"}, "values": {"mean_charges_e": {"Cu": 1.27, "Ni": 1.37, "Te": 3.39, "O": -1.22}, "mean_basin_volumes_Å3": {"Cu": 9.9, "Ni": 9.7, "Te": 8.7, "O": 11.8}}, "ground_state": {"method": "r²SCAN+U", "program": "our DFT code", "energy_above_hull_meV_per_atom": 15, "magnetic_order": "ferrimagnetic"}, "run_times": {"this_property": ["Our DFT code, r²SCAN+U single point with Bader charges (40 atoms, 96 k-points, spin-polarised): 2.1 min on 16 vCPUs (AMD EPYC)."]}}